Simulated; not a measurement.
{"formula": "W2Mn3Co", "space_group": "R-3m", "property": "magnetic ordering temperature, exchange couplings and magnons", "method": {"name": "r²SCAN linear response, with a classical Monte Carlo", "program": "The DFT code and UppASD 6.0.2"}, "notes": ["The spins are turned slightly, with all the electrons free to relax, and the energy is mapped on E = −Σ J e·e over pairs of unit vectors, so a positive J favours parallel spins.", "The model leaves out anisotropy, which can hold a collinear order against a small gain.", "The Curie–Weiss temperature is much rougher than an ordering temperature, and can have the wrong sign where couplings compete.", "A coupling's neighbours are the number of such pairs that an atom of its first site has, on average.", "The values leave out spin–orbit coupling.", "The remaining notes are on the crystal's structure and ground state.", "r²SCAN puts the magnetic metals Cr, Fe and Co too low in energy beside many of their compounds, so one that has been made can seem unstable, most of all where that element is among its competing phases.", "r²SCAN can give a metal moments that are too large, or that the real one lacks, and can choose the wrong order."], "caution": "Some of these results are doubtful; see the notes after them.", "values": {"curie_temperature_K": null, "mean_field_temperature_K": null, "curie_weiss_temperature_K": -1600, "model_keeps_the_order": false, "magnon_bandwidth_meV": null, "mean_spins_with_what_they_induce_μB": {"Mn": 2.26, "Co": 0.52}, "chief_couplings": [{"pair": "Mn–Mn", "distance_Å": 2.38, "neighbours": 1.33, "spins": "parallel", "J_meV": -132.1}, {"pair": "Mn–Mn", "distance_Å": 2.38, "neighbours": 2.67, "spins": "opposed", "J_meV": -48.4}, {"pair": "Mn–Mn", "distance_Å": 4.12, "neighbours": 2.67, "spins": "opposed", "J_meV": -14.0}, {"pair": "Mn–Mn", "distance_Å": 4.12, "neighbours": 1.33, "spins": "parallel", "J_meV": 1.2}, {"pair": "Mn–Mn", "distance_Å": 4.14, "neighbours": 2.67, "spins": "opposed", "J_meV": -9.5}, {"pair": "Mn–Mn", "distance_Å": 4.14, "neighbours": 1.33, "spins": "parallel", "J_meV": 7.2}, {"pair": "Mn–Mn", "distance_Å": 4.75, "neighbours": 1.33, "spins": "parallel", "J_meV": 71.7}, {"pair": "Mn–Mn", "distance_Å": 4.75, "neighbours": 4.67, "spins": "parallel", "J_meV": -3.9}, {"pair": "Mn–Mn", "distance_Å": 4.77, "neighbours": 6, "spins": "parallel", "J_meV": {"from": -20.3, "to": 26.5}}, {"pair": "Mn–Mn", "distance_Å": 5.33, "neighbours": 8, "spins": "67% opposed", "J_meV": {"from": -11.2, "to": -8.1}}, {"pair": "Mn–Mn", "distance_Å": 7.14, "neighbours": 1.33, "spins": "parallel", "J_meV": -29.3}, {"pair": "Mn–Mn", "distance_Å": 7.14, "neighbours": 10.7, "spins": "75% opposed", "J_meV": -1.9}, {"pair": "Mn–Co", "distance_Å": 2.39, "neighbours": 2, "spins": "33% opposed", "J_meV": 10.3}, {"pair": "Mn–Co", "distance_Å": 4.12, "neighbours": 4, "spins": "33% opposed", "J_meV": {"from": 0.9, "to": 1.3}}]}, "structure": {"cell": {"a": 4.754, "c": 11.72}, "sites": [["W", "6c", 0, 0, 0.3745], ["Mn", "9d", 0.5, 0, 0.5], ["Co", "3a", 0, 0, 0]], "relaxed_in": "r²SCAN", "starting_structure": "a calculated one from the Alexandria database"}, "ground_state": {"method": "r²SCAN", "program": "dft", "energy_above_hull_meV_per_atom": 211, "magnetic_order": "ferrimagnetic"}, "notes_on_the_results": {"notes": ["In this calculation it is a metal. The moment on W (0.10 μB) counts as induced, and not as a spin. Induced moments are by Hirshfeld's partitioning.", "All of one atom's couplings add up to: Mn +92.6, Co +15.3 meV. In such a sum each counts as positive where it favours this order. The model fades them out between 12 and 24 Å, and each sum is of the faded ones, though the chief couplings are given whole. Pairs that the crystal's symmetry relates have different couplings in this order, which no Heisenberg model on a rigid lattice would give. One cause may be that the order strains the cell, so that the pairs' lengths differ from those listed by up to 0.03 Å. The couplings are therefore averaged, and then add up to: Mn +245, Co +22.8 meV. In the model, parallel spins lie 247 meV per spin above this order, with the structure held.", "Cooled in UppASD, the model ends in a spiral or canted state, 30 meV per spin below this order. That gain is 24.2% of the cooled state's energy. In that state the Mn–Mn pairs at 2.38 Å that are parallel in this order have a mean cosine of −0.50, and the Mn–Mn pairs at 2.38 Å that are opposed in this order have a mean cosine of −0.50. That is for the averaged couplings. With those that were calculated, a small turn lowers this order's energy markedly, so a canted state or another order may lie lower.", "In a classical Monte Carlo (UppASD) the cooled state orders at 725 K, against 1270 K in mean field. Since that state isn't the collinear order that was calculated, neither of its temperatures is given as a value. Couplings from small turns may not hold so far from the calculated order, so they suggest only that turning some spins would lower it. In a ferrimagnet the Curie–Weiss temperature describes only the susceptibility far above the transition, and says little about the transition itself.", "The response is on a k-mesh of 1,296 points, with a smearing of 0.1 eV.", "A metal's distant couplings converge slowly. In our test on 142 metals of up to 16 atoms, by the force theorem, a k-mesh 1.5 times as fine, with the couplings faded out by 36 Å, changed the mean-field temperature by a median 1%. It changed those stiffnesses and magnon speeds that we would give as values by a median 3%, and one in ten by over 14%, and it reversed the order's stability against small turns in 9 of the metals.", "The remaining notes are on the crystal's structure and ground state.", "A non-collinear magnetic order, of which none was calculated, is likely to be lower.", "In its magnetic order, a distortion strains the crystal by up to 0.9% and shifts atoms by up to 0.01 Å, which is averaged out in the structure that is given."]}, "run_times": {"this_property": ["r²SCAN single point (6 atoms, 192 k-points, spin-polarised, light settings): 10 s on 4 vCPUs (AMD EPYC).", "r²SCAN single point with exchange couplings (6 atoms, 1,296 k-points, spin-polarised): 32 min on 8 vCPUs (Intel Xeon).", "UppASD, classical Heisenberg Monte Carlo temperature scan with the model's ground state (4 spins and 6,072 couplings per cell, supercells of some thousands of spins): 28 min on 4 vCPUs (AMD EPYC).", "Together these used 6.2 vCPU-hours."]}}